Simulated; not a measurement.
{"formula": "Cr2IrB2", "space_group": "Pnnm", "property": "surface energy and work function", "of": {"face": "(1 0 0)", "termination": "Cr, with IrB2 at 0.32 Å beneath it as cut"}, "method": {"name": "r²SCAN on a slab", "program": "dft", "known_error": "In our r²SCAN tests on four faces of Fe and Ni, work functions were 0.25 to 1.0 eV too low, and Fe's mean surface energy matched measurement; other magnets' are untested."}, "notes": ["The slab was started in the crystal's magnetic order, and no other was tried at the face.", "The surface stress is rough: in our test on one face of a metal, it went from 0.8 to 1.9 N/m with the mesh and the thickness.", "The moments are sizes, for each element's outermost atoms, however deep those lie. Each is within a sphere whose radius is about 0.4 of its atom's shortest bond, so a change in that bond at the face changes the value by that alone.", "The cut breaks 34.3 Cr–B (2.26 to 2.47 Å), 20.6 Cr–Ir (2.73 to 2.74 Å), 10.3 Cr–Cr (2.59 to 2.70 Å), 3.4 B–B (1.81 Å) and 3.4 Ir–Ir (2.64 Å) bonds per nm², for the two new faces together.", "The slab is bare and stoichiometric. A learned potential (PET-OMat) chose its cut and starting positions, from which r²SCAN relaxed it. A reconstruction may have been missed, and no other thickness was tried.", "The values leave out spin–orbit coupling.", "The remaining notes are on the crystal's structure and ground state.", "r²SCAN puts the magnetic metals Cr, Fe and Co too low in energy beside many of their compounds, so one that has been made can seem unstable, most of all where that element is among its competing phases.", "r²SCAN can give a metal moments that are too large, or that the real one lacks, and can choose the wrong order."], "values": {"surface_energy_J_per_m2": 2.97, "work_function_eV": 4.66, "tensile_surface_stress_averaged_over_directions_N_per_m": 1.3, "outer_atoms_move_out_from_slab_middle_A": {"Cr": 0.02}, "moment_within_spheres_of_topmost_atoms_μB": {"Cr": 3.07}, "their_moment_within_spheres_in_the_crystal_μB": {"Cr": 1.75}}, "structure": {"cell": {"a": 6.987, "b": 9.013, "c": 3.237}, "sites": [["Cr", "4g", 0.0759, 0.1308, 0], ["Cr", "4g", 0.3104, 0.87, 0], ["Ir", "4g", 0.1257, 0.6096, 0], ["B", "4g", 0.3797, 0.2618, 0], ["B", "4g", 0.3824, 0.4586, 0]], "relaxed_in": "r²SCAN", "starting_structure": "a calculated one from the Materials Project", "slab": {"atoms": 40, "thickness_A": 14.0, "surface_cell": {"a": 3.24, "b": 9.01, "gamma": 90.0}}}, "ground_state": {"method": "r²SCAN", "program": "dft", "energy_above_hull_meV_per_atom": 20, "magnetic_order": "antiferromagnetic"}, "notes_on_the_results": {"notes": ["Another cut of this face gives 2.83 J/m².", "The remaining notes are on the crystal's structure and ground state.", "Another structure of this formula, one from the Materials Project in space group Cmcm, lies 18 meV per atom below the crystal."]}, "run_times": {"this_property": ["The learned potential PET-OMat, first guess at the structure, which DFT may not use (20 atoms): 11 s on 4 vCPUs (AMD EPYC).", "The learned potential PET-OMat, screening and relaxations of candidate slabs, 4 runs: from 65 s (at most 96 atoms, 1 face) to 3.1 min (at most 96 atoms, 9 faces) on 16 vCPUs (AMD EPYC), summing to 8.0 min.", "r²SCAN relaxation in a fixed cell, 4 runs (spin-polarised, cell with vacuum): from 2.0 min (40 atoms, 48 k-points, 6 steps) to 14 min (120 atoms, 16 k-points, 7 steps) on 16 vCPUs (AMD EPYC), summing to 21 min.", "r²SCAN single point, 7 runs (spin-polarised): from 74 s (20 atoms, 1,020 k-points) to 13 min (120 atoms, 30 k-points, cell with vacuum) on 16 vCPUs (AMD EPYC), summing to 26 min.", "Together these used 15 vCPU-hours.", "These runs were for 4 cuts of its faces together."]}}